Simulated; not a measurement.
{"formula": "Li3LuI6", "space_group": "C2", "property": "relaxed structure and formation energy", "method": {"name": "r²SCAN+rVV10", "program": "our DFT code"}, "notes": ["A learned potential took the relaxation's first steps, and DFT finished it. No distortion of lower symmetry was looked for, except any that an order of spins or orbitals brings, so the crystal may be unstable against one.", "The values with spin–orbit coupling rest on a further run, with no atom moved. All the others leave it out. In our tests on six compounds, our DFT code and VASP differed by 0.01 eV per atom on average in the coupling's effect on the formation energy.", "The hull is built from a list of measured and predicted phases of these elements, in the same method. Most of those were relaxed by a learned potential and then loosely by DFT, which in a few left the potential's cell as it was.", "A label such as Li1 counts that element's sites, in the structure's order.", "The formation energy is relative to bcc Li, hcp Lu (ferromagnetic in r²SCAN+rVV10, unlike the real metal; the moments lower that metal by about 25 meV per Lu atom) and solid I₂.", "Our list of phases has no other structure of this formula, so none was compared.", "The gap of a halide in r²SCAN+rVV10 is typically 25 to 35% too narrow, by our tests.", "With spin–orbit coupling a gap in r²SCAN+rVV10 is usually too narrow, so it needn't be nearer the real one than the gap without."], "structure": {"cell": {"a": 7.339, "b": 12.68, "c": 7.351, "beta": 109.27}, "sites": [["Li", "2a", 0, 0, 0], ["Li", "2a", 0, 0.3426, 0], ["Li", "2b", 0, 0.5139, 0.5], ["Lu", "2a", 0, 0.67, 0], ["I", "4c", 0.2426, 0.504, 0.2522], ["I", "4c", 0.2482, 0.167, 0.2435], ["I", "4c", 0.2482, 0.8363, 0.2433]], "relaxed_in": "r²SCAN+rVV10", "before_relaxation": {"source": "a calculated one, made by putting other elements into a structure from the Materials Project or the Crystallography Open Database and relaxing it with the learned potential PET-OMat", "space_group": "C2", "cell": {"a": 7.495, "b": 12.921, "c": 7.51, "beta": 109.39}, "sites": [["Li", "2a", 0, 0, 0], ["Li", "2a", 0, 0.3523, 0], ["Li", "2b", 0, 0.5328, 0.5], ["Lu", "2a", 0, 0.6748, 0], ["I", "4c", 0.234, 0.51, 0.2525], ["I", "4c", 0.2462, 0.1687, 0.2337], ["I", "4c", 0.2463, 0.8404, 0.2323]]}}, "values": {"formation_energy_eV_per_atom": -1.432, "energy_above_hull_meV_per_atom": 2, "cohesive_energy_eV_per_atom": 3.25, "band_gap_eV": 3.73, "gap_is_direct": false, "least_direct_gap_eV": 3.78, "density_g_per_cm3": 4.92, "volume_Å3_per_atom": 32.28, "magnetic_order": "none", "formation_energy_with_spin_orbit_eV_per_atom": -1.415, "band_gap_with_spin_orbit_eV": 3.38, "least_direct_gap_with_spin_orbit_eV": 3.64, "dimensions_of_bonding": 3, "is_polar": true, "nearest_neighbours_Å": {"Li–I": 2.91, "Lu–I": 2.97}, "neighbours": {"Li1, Li2 and Li3": "6 I at 2.91 to 3.12 Å [LiI₆ octahedron, angles 86 to 96°]", "Lu": "6 I (4 at 2.97 and 2 at 2.98 Å) [LuI₆ octahedron]", "I1 and I2": "3 Li at 2.91 to 3.05 Å and 1 Lu at 2.97 to 2.98 Å", "I3": "3 Li (1 at 2.95, 1 at 2.97 and 1 at 3.12 Å) and 1 Lu at 2.97 Å"}, "lowest_mixture_of_other_formulas": [{"formula": "LiI", "space_group": "Fm-3m", "share_of_atoms": 0.6, "formation_energy_eV_per_atom": -1.365, "structure_is_from": "the Materials Project"}, {"formula": "LuI3", "space_group": "R-3", "share_of_atoms": 0.4, "formation_energy_eV_per_atom": -1.539, "structure_is_by_analogy": true}], "energy_above_that_mixture_meV_per_atom": 2}, "notes_on_the_results": {"notes": ["Through their 6 I, Li1 and Li2 each share edges with 5 Li and 3 Lu, and corners with 2 Li (Li–I–Li 175 to 178°). Through its 6 I, Li3 shares edges with 4 Li and 2 Lu, and corners with 4 Li (Li–I–Li 175 to 178°) and 2 Lu. Through its 6 I, Lu shares edges with 8 Li, and corners with 2 Li.", "No moments survive from a start with parallel spins.", "The band gap is indirect, from Γ to the zone-boundary point k = (0, 1, 0). The least direct gap lies at the zone-boundary point k = (0, 1, 0). Here k is in the reciprocal axes of the conventional cell."], "on_the_method": {"known_error": "On compounds with a large volume per atom in our tests, it missed measured formation enthalpies by 0.06 eV per atom and volumes by 1.7% on average. Its competing phases and elements may have used any of our builds. Put on one zero, their energies agreed within 0.13 meV per atom in nine of ten, but about one magnetic run in fifty ended in another state."}}, "run_times": {"relaxation_and_ground_state": ["Our DFT code, r²SCAN+rVV10 single point, 2 runs (10 atoms, 3×3×3 k-mesh): 11 s and 48 s (spin-polarised) on 4 vCPUs (Intel Xeon).", "Our DFT code, r²SCAN+rVV10 single point (10 atoms, 5×5×5 k-mesh): 18 s on 16 vCPUs (Intel Xeon).", "Our DFT code, r²SCAN+rVV10 relaxation (10 atoms, 3×3×3 k-mesh, 5 steps): 14 s on 16 vCPUs (Intel Xeon).", "Our DFT code, r²SCAN+rVV10 single point with band energies, 2 runs (10 atoms, 30 k-points): 14 s (bands at 47 k-points) and 21 s (bands at 79 k-points) on 16 vCPUs (Intel Xeon).", "Our DFT code, r²SCAN+rVV10 single point with band energies (10 atoms, 30 k-points, bands at 17 k-points): 17 s on 4 vCPUs (Intel Xeon).", "Our DFT code, r²SCAN+rVV10+SOC single point with band energies, 2 runs (10 atoms, 3×3×3 k-mesh): 20 s (with a search for the band edges over many further k-points) and 25 s (bands at 10 k-points) on 16 vCPUs (Intel Xeon).", "Together these used 35 vCPU-minutes."]}}